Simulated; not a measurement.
{"material": "amorphous Fe₇₄B₁₆Mo₁₀", "nominal_atomic_percent": {"B": 16.0, "Fe": 74.0, "Mo": 10.0}, "how_its_cells_were_made": "The learned potential PET-OMat-S 1.0 cooled 4 melts of about 100 atoms (starting temperature 2900 to 3200 K) at 79 to 88 K/ps, with its pressure corrected to DFT's, to 45% of their starting temperature, and then to 300 K in a few ps. VASP, in r²SCAN at one k-point, with collinear spin from a ferromagnetic start, then relaxed each glass's atoms and volume at 0 K. So fast a quench leaves more disorder than a real glass has, and the composition may really crystallise or unmix.", "cell": "Number 2 of 4. One cell's values scatter about the glass's.", "atoms_in_the_cell": {"B": 16, "Fe": 74, "Mo": 10}, "structure": {"method": "A learned potential's quench, relaxed in r²SCAN by VASP.", "cubic_cell_side_angstrom": 10.401, "positions_angstrom": {"B": [[6.38, 2.15, 2.2], [2.86, 6.92, 9.9], [1.53, 2.49, 4.26], [4.28, 8.87, 6.62], [2.87, 5.32, 5.04], [0.93, 8.4, 7.37], [2.84, 8.77, 3.74], [0.18, 6.96, 7.9], [9.46, 3.51, 6.53], [1.64, 4.98, 2.07], [6.77, 8.25, 8.66], [8.44, 10.35, 6.99], [9.33, 9.86, 2.87], [4.73, 4.18, 8.88], [4.84, 1.59, 5.16], [5.45, 5.97, 0.96]], "Fe": [[3.55, 5.36, 3.09], [9.83, 6.38, 9.95], [9.5, 1.62, 7.49], [3.87, 7.28, 5.04], [6.15, 8.18, 4.67], [6.31, 4.48, 10.22], [9.97, 10.0, 8.78], [4.63, 1.56, 3.06], [8.45, 1.64, 5.43], [0.02, 1.07, 4.28], [6.02, 0.25, 1.08], [5.52, 4.3, 2.37], [9.23, 3.46, 4.21], [4.33, 9.96, 4.89], [9.84, 5.51, 2.31], [6.4, 0.33, 4.0], [1.37, 10.38, 10.26], [0.23, 10.2, 6.39], [1.44, 6.67, 0.95], [5.78, 6.84, 2.83], [2.23, 8.91, 5.73], [7.84, 3.7, 2.14], [4.2, 0.61, 7.08], [3.27, 0.55, 1.33], [5.37, 5.28, 5.02], [7.38, 8.95, 2.29], [8.29, 8.39, 10.17], [0.79, 4.37, 0.28], [7.56, 5.4, 3.77], [2.5, 0.51, 3.65], [0.62, 9.22, 3.87], [3.15, 7.57, 7.83], [4.82, 6.42, 9.27], [7.69, 6.26, 1.3], [10.04, 8.31, 1.49], [5.94, 8.06, 0.38], [5.0, 3.17, 6.58], [3.5, 8.87, 10.35], [8.81, 4.28, 10.38], [3.16, 3.06, 8.34], [5.54, 7.18, 7.05], [6.47, 1.25, 6.51], [0.08, 3.57, 8.53], [10.18, 7.78, 5.74], [7.71, 6.73, 5.94], [6.21, 4.97, 7.61], [1.24, 4.49, 3.99], [1.94, 2.35, 10.37], [7.61, 4.17, 5.9], [8.27, 1.3, 2.87], [6.53, 9.32, 6.73], [2.01, 8.96, 1.84], [2.34, 9.77, 8.03], [3.67, 0.81, 9.43], [8.85, 0.07, 0.86], [7.52, 6.32, 9.02], [3.75, 5.26, 6.96], [8.94, 7.46, 3.52], [9.77, 5.57, 5.01], [3.57, 3.29, 4.63], [5.66, 2.07, 8.75], [7.44, 2.14, 0.34], [6.4, 2.92, 4.26], [3.78, 7.14, 1.55], [4.64, 9.2, 2.59], [4.99, 9.31, 8.62], [8.77, 8.22, 7.68], [1.4, 1.48, 8.18], [1.58, 6.37, 6.25], [9.83, 1.82, 10.02], [1.08, 8.11, 9.48], [2.25, 1.3, 5.9], [0.6, 0.61, 1.97], [9.27, 5.51, 7.42]], "Mo": [[4.71, 2.55, 0.54], [2.59, 2.92, 2.3], [10.38, 2.97, 2.09], [3.45, 4.81, 0.41], [1.49, 6.93, 3.61], [7.39, 0.13, 8.93], [7.85, 3.17, 8.3], [8.44, 9.48, 4.93], [1.74, 5.48, 8.65], [1.25, 3.68, 6.29]]}}, "density": {"method": "The volume that VASP's r²SCAN gave after the learned potential's quench.", "known_error": "Against 31 measured amorphous metals it was 3% high on average, and its root-mean-square error in a change was 9%.", "g_per_cm3": 7.77}}